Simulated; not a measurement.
{"formula": "BeSiN2", "space_group": "Pna2_1", "property": "point defect", "of": {"defect": "P on Si's site"}, "method": {"name": "r²SCAN supercell at one k-point, searched from several starting structures in PBEsol, corrected for its size, and set against HSE06's band edges", "program": "VASP 6.6.1, with our DFT code for the band edges and the permittivity, and pydefect 0.10.1 for the correction", "known_error": "Twenty donors' levels were 0.15 eV from measured ones on average, but the seven deeper than 0.1 eV were 0.4 off and the worst 1.4; formation energies were 0.5 eV off for Schottky and Frenkel pairs, nearly all in halides, and a like calculation of neutral oxygen vacancies was 0.8 eV off."}, "notes": ["Charges from +1 to −3 were calculated, in a supercell of 128 atoms whose images lie 11.0 Å apart. There, at one mean-value k-point, away from Γ, VASP relaxed 17 defect structures with PBEsol, and then, with r²SCAN, the best at each charge that the defect held. A relaxation stops, often at its first step in the second functional, once it is predicted to gain under 4 meV more in the first or 8 meV in the second, and that gain is counted. One that runs out of steps may have up to 50 meV left. The size correction (after Kumagai and Oba) uses a static permittivity of 8.0 to 9.1 by axis.", "The remaining notes are on the crystal's structure and ground state.", "The gap in r²SCAN is typically 20 to 30% too narrow, by our tests."], "caution": "Some of these results are doubtful; see the notes after them.", "structure": {"cell": {"a": 4.971, "b": 5.741, "c": 4.673}, "sites": [["Be", "4a", 0.083, 0.1253, 0], ["Si", "4a", 0.0851, 0.6251, -0.0003], ["N", "4a", 0.0847, 0.1281, 0.3795], ["N", "4a", 0.0791, 0.6221, 0.374]], "relaxed_in": "r²SCAN", "starting_structure": "a measured one from the Crystallography Open Database"}, "values": {"host_band_gap_eV": 6.5, "stable_charges": [1, -1, -3], "further_charges_may_be_stable": true, "transition_levels": [{"charges": "+1/-1", "above_valence_band_eV": 5.43, "below_conduction_band_eV": 1.07}, {"charges": "-1/-3", "above_valence_band_eV": 6.25, "below_conduction_band_eV": 0.25}], "formation_energy_with_fermi_level_at_valence_band_top_eV": {"+1": -2.91, "-1": 7.96, "-2": 14.39, "-3": 20.45}, "formation_energy_with_fermi_level_in_mid_gap_eV": 0.34, "growth_for_these_energies": {"favours_the_defect": "most", "chemical_potentials_from_elements_at_0_K_eV": {"P": 0.0, "Si": -1.54}, "in_equilibrium_with": ["elemental P", "solid Si₃N₄ from the Materials Project", "solid Be₂PN₃ (structure by analogy)"]}}, "ground_state": {"method": "r²SCAN", "program": "our DFT code", "energy_above_hull_meV_per_atom": 0, "magnetic_order": "none"}, "notes_on_the_results": {"notes": ["Aligned by the mean electrostatic potential, HSE06's valence-band top lies 0.68 eV below r²SCAN's, and its conduction-band bottom 0.02 eV above r²SCAN's, whose gap is 5.80 eV with the supercell's settings. Unless it is said below, a deep level stays put while those edges move, so its depth changes by that edge's shift.", "The level (+1/−1) takes more than one electron at once, but there the charge 0 lies 0.10 eV higher with its electron self-trapped (and its self-interaction taken out), so near that a negative U isn't shown. The level (−1/−3) takes more than one electron at once (negative U), and there the charge −2 lies 0.19 eV higher.", "At a charge of +1, it has 4 N at 1.66 Å, where Si had 4 N at 1.74 Å. At a charge of −1, it has 3 N at 1.71 to 1.75 Å, where Si had 4 N at 1.74 Å, and one N atom has moved 0.9 Å away from the defect's site. At a charge of −3, it has 2 N at 1.79 Å, where Si had 4 N at 1.74 Å, and lies 0.5 Å off the site, and one N atom has moved 0.8 Å away from the defect's site.", "The following capture's numbers are only for information, and aren't settled, since one of its two states is never stable. At a charge of 0 the defect can capture a hole from the valence-band top, which frees 5.53 eV. The atoms then move, by 1.9 amu^½ Å in mass-weighted distance, and give 2.00 eV to phonons, so the emission peaks at 3.52 eV. Of that relaxation, 0.23 eV is the correction for the cell's size, mostly for the ions' polarisation beyond it. The motion and its forces are only those within the cell. By the forces that set off that motion, the phonons' mean energy is 86 meV, and so the Huang–Rhys factor is 23. That makes the band 0.98 eV wide at half its height in the cold, and 1.01 eV at 300 K. The two states' parabolas cross 1.5 eV up, which is the classical barrier to capture without light. Any error in HSE06's gap passes into these energies. This capture is at the level (+1/0), 5.53 eV above the valence-band top and 0.97 eV below the conduction-band bottom. That isn't among the levels above, since the state at a charge of 0 misses being stable by 0.10 eV where it comes nearest. In that state the electron traps itself. 32% of its orbital is on one P, with 44% in all on three N nearby. The P's 4 bonds to N, of 1.66 Å, lengthen by between 0.06 and 0.13 Å. The P moves 0.23 Å relative to those neighbours.", "That near the conduction-band bottom, and at so high a charge, (−1/−3) may not lie in the gap at all, given the error of the correction for the cell's size.", "With the Fermi level at the valence-band top, the formation energy is 2.62 eV at a charge of 0. By these runs that charge is never stable.", "N₂ is taken as no richer than at 1000 K and 1 bar, and all else is at 0 K. With the Fermi level less than 2.91 eV above the valence-band top its energy is below zero, so it would form until it had pushed the Fermi level back.", "The size correction reaches 1.9 eV, so the energy at a charge of −3 is less sure. Only the nearest neighbours are listed, so longer bonds may be left out. HSE06 often makes so wide a gap too narrow, by a few tenths of an eV or, in the widest, by over 2 eV, so levels may lie further from one edge or both than is given, and one just inside the true gap may be missed. The edges' error also passes into the formation energies of charged states, and of those with a shallow or localised carrier."]}, "run_times": {"this_property": ["Our DFT code, r²SCAN single point (16 atoms, 72 k-points): 4 s on 4 vCPUs (AMD EPYC).", "Our DFT code, HSE06 single point with band energies (16 atoms, 54 k-points, bands at 3 k-points): 18 s on 16 vCPUs (AMD EPYC).", "Our DFT code, r²SCAN single point with band energies (16 atoms, 180 k-points, bands at 4 k-points): 16 s on 4 vCPUs (AMD EPYC).", "Our DFT code, r²SCAN DFPT Γ-point phonons, permittivity and Born charges with their ground state (16 atoms, 72 k-points, further k-points of its own for the field's response): 11 s on 16 vCPUs (AMD EPYC).", "pydefect, finite-size charge corrections, 24 runs: 2 to 3 s each on 4 vCPUs (Intel Xeon), summing to 56 s.", "Its runs, timed or not, include those on the perfect crystal, and any on an element, but not those behind its hull of competing phases."]}}